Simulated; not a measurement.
{"formula": "K3Ba2F8", "space_group": "Cmmm", "property": "band gap", "method": {"name": "HSE06, without phonons or spin–orbit coupling", "program": "dft", "known_error": "In our tests HSE06 and r²SCAN disagreed on which magnets are half-metals, as on Co₂MnSi and Co₂FeSi, and we have no test of one spin's gap against measurement."}, "notes": ["HSE06 exaggerates a metal's splitting of the spins, and can make a half-metal of one that really has no such gap, or no moments.", "The calculation keeps the crystal's symmetry, so it could miss a gap that needs orbitals or charges to order, or atoms to pair.", "The remaining notes are on the crystal's structure and ground state.", "r²SCAN can give a metal moments that are too large, or that the real one lacks, and can choose the wrong order."], "caution": "The crystal's structure or ground state is in some doubt; see the notes after the results.", "structure": {"cell": {"a": 8.768, "b": 12.945, "c": 4.34}, "sites": [["K", "2a", 0, 0, 0], ["K", "4h", 0.278, 0, 0.5], ["Ba", "4i", 0, 0.2649, 0], ["F", "4j", 0, 0.1249, 0.5], ["F", "4j", 0, 0.3706, 0.5], ["F", "8p", 0.2338, 0.1283, 0]], "relaxed_in": "r²SCAN", "starting_structure": "a calculated one from the Alexandria database"}, "values": {"band_gap_eV": 0.0, "gap_of_one_spin_eV": 8.82, "sizes_of_the_largest_moments_within_atomic_spheres_μB": {"F": 0.27}}, "ground_state": {"method": "r²SCAN", "program": "dft", "energy_above_hull_meV_per_atom": 81, "band_gap_eV": 0.0, "magnetic_order": "ferromagnetic", "kind_of_order_is_decided_in_this_method": false}, "notes_on_the_results": {"notes": ["It is a half-metal in HSE06: the majority spin has a gap of 8.82 eV, with the Fermi level about 0.7 eV above the gap's lower edge.", "In r²SCAN it is a half-metal too.", "The remaining notes are on the crystal's structure and ground state.", "The magnetic order is undecided, since the lowest states are too close to rank with confidence.", "The crystal's carriers and moments are those of holes in its anions' p bands. A functional without exact exchange spreads such holes too far, and so can a hybrid on the same symmetric structure. A real crystal would probably trap them, on single anions or in bonds between two, and not be a magnetic metal."]}, "run_times": {"this_property": ["HSE06 single point with band energies (13 atoms, 54 k-points, bands at 11 k-points, spin-polarised): 21 s on 16 vCPUs (AMD EPYC)."]}}